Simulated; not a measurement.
{"formula": "Zr2FeIr3", "space_group": "R-3m", "property": "magnetocrystalline anisotropy and orbital moments", "method": {"name": "r²SCAN with spin–orbit coupling, in the projected form, by second variation, summed by tetrahedra", "program": "dft", "known_error": "On 20 ferromagnetic metals in our tests, given their measured structures and orders, it had the measured easy direction for 16 and the anisotropy constant within a factor of two for 10, but another order can reverse its sign. r²SCAN has no unique form for spins that can tilt. On 60 random magnets with small cells, in the DFT code but with smearing, older PAW data and coarser k-meshes, the spin–orbit part in its multicollinear form, which we trust less, differed from the projected form's by a median of 21%, and had the other sign for 6. In the projected form, second variation came within 10% of self-consistent runs for 56 of the 58 of those that had both."}, "notes": ["With so heavy an element, second variation can be a third off a self-consistent result.", "The anisotropy is for 0 K, and includes the dipolar energy. We haven't tested the orbital moments against measurements.", "The remaining notes are on the crystal's structure and ground state.", "r²SCAN puts the magnetic metals Cr, Fe and Co too low in energy beside many of their compounds, so one that has been made can seem unstable, most of all where that element is among its competing phases.", "r²SCAN can give a metal moments that are too large, or that the real one lacks, and can choose the wrong order."], "structure": {"cell": {"a": 5.335, "c": 11.927}, "sites": [["Zr", "6c", 0, 0, 0.3724], ["Fe", "3a", 0, 0, 0], ["Ir", "9d", 0.5, 0, 0.5]], "relaxed_in": "r²SCAN", "starting_structure": "a guess, made by putting other elements into another crystal's structure, and relaxing or resizing it with learned potentials"}, "values": {"anisotropy_constant_MJ_per_m3": 8.62, "anisotropy_energy_meV_per_magnetic_atom": 5.3, "easy_axis": "[0.50 1 −0.12]", "hard_axis": "[0.40 0.80 1]", "direction_is_clear_of_the_k_point_error": true, "orbital_moments_μB": {"spins along [0.50 1 −0.12]": {"Fe": 0.117, "Ir": 0.023}, "spins along a": {"Fe": 0.11, "Ir": 0.022}}}, "ground_state": {"method": "r²SCAN", "program": "dft", "energy_above_hull_meV_per_atom": 18, "magnetic_order": "antiferromagnetic"}, "notes_on_the_results": {"notes": ["In the calculated order, spins are opposed in 1/3 of the Fe–Fe pairs at 5.03 Å and in 2/3 at 5.33 Å. The real crystal's pattern can be another.", "Spin–orbit coupling is added to the collinear state by second variation. In r²SCAN the spin moments within atomic spheres are Fe ±2.90; Ir ±0.15 and 0.00 μB.", "The easiest direction is [0.50 1 −0.12]. Spins along a cost 5.27 meV per magnetic atom more, and along [0.40 0.80 1], the hardest, 6.49. The barrier between the first two is K = 8.62 MJ/m³, to within about 0.59 from the k-points and how they are summed. The order has less symmetry than the crystal, and this is for the domain whose spins are reversed by the shortest step along [1 2 −1] and kept by that along [211].", "In meV per magnetic atom, the energy along a less that along [0.50 1 −0.12] is made of +4.58 from spin–orbit coupling in second variation with smearing, +0.72 from removing the smearing and −0.03 from the dipolar fields between the atoms (without a sample's shape). Half the change in each element's spin–orbit energy is Zr +0.02, Fe +0.16, Ir +2.68. That splits what two elements cause together equally between them, and would add up to the first part if second order were exact. Here the shares add up to +2.87, which is far from it, so they are at best a rough guide to which element causes the anisotropy.", "Orbital moments are means over a site's atoms, projected on orthogonalised (Löwdin) atomic orbitals, in second variation, and positive where parallel to the atom's spin.", "The dipolar part is summed over the spin density of the run without spin–orbit coupling. It leaves out each atom's field on itself, taking an atom to be all the points that lie nearest to it.", "In its projected form, r²SCAN sees the spin density only along the direction that is being tested, so a tilt of the spins away from that direction has no exchange field.", "The finest k-mesh has 5,184 points. The directions' energies are summed on it by tetrahedra, which have no smearing but converge more slowly with the k-mesh. The density, the spin and orbital moments and the elements' shares have a Gaussian smearing of 0.1 eV. The PAW data and the cutoff, of 627 eV, are the defaults of the DFT code."]}, "run_times": {"this_property": ["r²SCAN single point (12 atoms, 192 k-points, spin-polarised): 49 s on 8 vCPUs (Intel Xeon).", "NumPy and SciPy, dipolar sum over the spin density: 5 s on 8 vCPUs (Intel Xeon).", "r²SCAN single point with force-theorem magnetic anisotropy, continued from the converged state, 2 runs (12 atoms, 192 k-points, spin-polarised): 6.2 min (1,536-point k-mesh for the non-self-consistent bands) and 17 min (5,184-point k-mesh for the non-self-consistent bands) on 8 vCPUs (Intel Xeon).", "Together these used 3.3 vCPU-hours."]}}